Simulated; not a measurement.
{"formula": "EuNi2Ge2", "space_group": "I4/mmm", "property": "magnetic moments under pressure", "method": {"name": "r²SCAN, from cells of slightly less and more volume with the shape and atoms relaxed, at 0 K", "program": "dft", "known_error": "In our tests of r²SCAN on three strongly magnetic metals, the net moment's fall with pressure was within 12% of the measured one in two of them, but three times too small in YFe₂, and in 29 crystals whose d ln m/d ln V was 1 or more, another meta-GGA found no magnetic order in half, and typically differed by a factor of two in the rest."}, "notes": ["The remaining notes are on the crystal's structure and ground state.", "r²SCAN puts Eu's filled 4f levels too high, which narrows the gap of a compound of divalent Eu or closes it, and its volume can be 5% too small. It also binds trivalent Eu too weakly, by about 0.6 eV for each Eu atom beyond its usual error, in our test against measurement.", "r²SCAN can choose the wrong magnetic order in a metal."], "caution": "The crystal's structure or ground state is in some doubt; see the notes after the results.", "structure": {"cell": {"a": 4.1, "c": 10.023}, "sites": [["Eu", "2a", 0, 0, 0], ["Ni", "4d", 0, 0.5, 0.25], ["Ge", "4e", 0, 0, 0.3654]], "relaxed_in": "r²SCAN", "starting_structure": "a calculated one from the Materials Project"}, "values": {"log_moment_slope_with_log_volume": -0.03, "hydrostatic_bulk_modulus_GPa": 94.8}, "ground_state": {"method": "r²SCAN", "program": "dft", "energy_above_hull_meV_per_atom": 0, "magnetic_order": "antiferromagnetic"}, "notes_on_the_results": {"notes": ["With 2% less and more volume (steps of 0.02 in ln V), and the shape and atoms relaxed, in the same magnetic order, the pressure changes by +2.00 and −1.79 GPa, which is a bulk modulus of 94.8 GPa. Each 1% of volume changes a by 0.29% and c by 0.42%.", "The integral of the spin density's size, which is 1.42 μB per atom, changes by +0.07% when squeezed and by −0.05% when stretched, so d ln m/d ln V is −0.03.", "The remaining notes are on the crystal's structure and ground state.", "Learned potentials relaxed some other structures of this formula and put them higher, and DFT didn't calculate them, so one may still be lower."]}, "run_times": {"this_property": ["r²SCAN relaxation in a fixed cell, 6 runs (10 atoms, 576 k-points, spin-polarised): from 24 s (1 step) to 58 s (3 steps) on 16 vCPUs (AMD EPYC), summing to 4.5 min."]}}